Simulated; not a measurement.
{"reaction": "BBr3 + H2O → BBr2(OH) + HBr", "what": "Exchange of Br in boron tribromide with H2O, in the gas", "ligands": {"OH": "hydroxo"}, "about": "Each species is calculated as one uncharged molecule in vacuum, in its lowest form found, whatever its form in a real solid, liquid or vapour. Molecules are chosen to fill series, and some have never been made.", "series": ["Exchange of Br in MBr3 with H2O, in the gas", "Exchange of X in BX3 with H2O, in the gas", "Exchange of Br in BBr3 with a co-reactant, in the gas"], "method": {"program": "The DFT code, in Gaussian basis sets, with all electrons and scalar relativity (X2C).", "structures": "Shapes, conformers and spins were searched with the learned potential OrbMol-v2. The lowest few of each spin were then relaxed in PBE0-D3(BJ), which also gave the harmonic vibrations. That used x2c-TZVPPall on C and H, and the energies' basis on other atoms.", "energies": "Single points on those structures, each with a search for lower electronic states, in x2c-TZVPPall (quadruple zeta from K on) with added diffuse functions, and with no counterpoise correction. Open shells are unrestricted, and so is a singlet where that lowers it. Each species has the spin that is lowest in ωB97M-V, which is the main method. ωB97M(2) is a double hybrid.", "CCSD(T)": "On restricted Hartree–Fock orbitals, in x2c-TZVPPall, plus MP2's change on going to x2c-QZVPPall with added diffuse functions. Hf to Hg instead have cc-pwCVTZ-PP and cc-pwCVQZ-PP, with core potentials. The valence is correlated, with any shells just under it, and the rest is frozen. It isn't extrapolated to a complete basis.", "thermal_terms": "An ideal gas at 1 bar, of rigid rotors with PBE0-D3(BJ)'s unscaled harmonic vibrations. The entropy of modes under about 100 cm⁻¹ is damped by Grimme's formula. Only one conformer counts, so entropies and free energies of floppy molecules are rough. All the methods share these terms, and the spin–orbit shift.", "charges_and_bond_orders": "Intrinsic charges and spin populations come from the DFT code's own form of intrinsic atomic orbitals, and bond orders are Wiberg–Mayer indices in similar orbitals.", "spin_orbit_coupling": "Only degenerate radicals' first-order lowering is counted, from their PBE0 orbitals, or for a free atom from the DFT code's built-in PBE atom."}, "check_against_measurements": "On 30 measured exchange enthalpies (nearly all the mean, per ligand, of replacing all of a centre's halides, methyls or hydrides with HF or water), ωB97M-V is off by a mean of 5 kJ/mol (11%), and passes the marks that were set beforehand. Its changes between like molecules are 19% off, and 58 of the 58 clear ones have the right sign. The other methods' mean errors are PBE0-D3(BJ) 15% on 32, r²SCAN-D4 10% on 32, ωB97M(2) 9.7%, CCSD(T) 7.6%. Cases that the two ωB97M functionals were probably fitted to don't count for those.", "check_of_the_search": "Of 139 random reactions that were searched again, with 2.5 times the effort and other random starts, 0 of 263 species and 2 of 32 saddles came out over 4 kJ/mol lower. The largest fall in a barrier was 41 kJ/mol (13%). The reaction enthalpies moved by a mean of 0.1 kJ/mol (0.04%). That leaves out 1 whose repeat hadn't ended.", "products_less_reactants": {"enthalpy_at_298_K_kJ_per_mol": {"ωB97M-V": -70.8, "PBE0-D3(BJ)": -63.2, "r²SCAN-D4": -67.9, "ωB97M(2)": -66.4, "CCSD(T)": -65.0}, "agreement": "The 5 values agree on its sign. They span 8 kJ/mol, or 11% of ωB97M-V's.", "its_parts_kJ_per_mol": {"ωB97M-V electronic energy": -66.1, "spin–orbit shift": 0.0, "PBE0-D3(BJ) zero-point energy": -2.6, "heating to 298 K": -2.1}, "PBE0-D3(BJ)_entropy_at_298_K_J_per_mol_K": 5, "ωB97M-V_Gibbs_energy_at_1_bar_kJ_per_mol": {"298 K": -72, "500 K": -73, "700 K": -75}, "D3(BJ)_dispersion's_part_of_PBE0's_value_kJ_per_mol": 2.7}, "barrier": {"path": "One step, in the reactant's spin, in which one molecule of the co-reactant binds to the centre, and passes a hydrogen to the leaving ligand's donor atom. No other mechanism was searched, and one may be faster. Any complex of the two reactants isn't calculated here. Where a Lewis acid meets a base such as NH3 or H2O, the barrier from their complex can be higher by 100 kJ/mol or more.", "search": "It's the lowest found in 16 tries with the learned potential OrbMol-v2, refined in PBE0-D3(BJ). It was followed downhill to both sides in PBE0-D3(BJ) too.", "check_against_measurements": "This kind of step is unchecked, as the check had no such case. A check on 9 measured activation energies (of β-hydride elimination from alkyls of B, Al and Ga, and of the decay of SiH4, Si2H6 and GeH4) missed its marks, as only 5 gave a saddle in PBE0. With ωB97M-V added for such saddles, 9 of the same cases give one, and ωB97M-V is off by a mean of 10 kJ/mol (6.3%), and most on Si2H6, whose saddle lies under its products. Its changes between like molecules are 83% off, and too few are clear for a verdict.", "from_the_separate_reactants_to_the_saddle_without_tunnelling": {"enthalpy_at_298_K_kJ_per_mol": {"ωB97M-V": 27.3, "PBE0-D3(BJ)": 18.8, "r²SCAN-D4": 13.5, "ωB97M(2)": 33.2, "CCSD(T)": 34.5}, "agreement": "The 5 values agree on its sign. They span 21 kJ/mol, or 77% of ωB97M-V's.", "its_parts_kJ_per_mol": {"ωB97M-V electronic energy": 35.6, "spin–orbit shift": 0.0, "PBE0-D3(BJ) zero-point energy": -2.8, "heating to 298 K": -5.5}, "PBE0-D3(BJ)_entropy_at_298_K_J_per_mol_K": -138, "ωB97M-V_Gibbs_energy_at_1_bar_kJ_per_mol": {"298 K": 69, "500 K": 97, "700 K": 126}, "D3(BJ)_dispersion's_part_of_PBE0's_value_kJ_per_mol": -7.8}, "saddle_in_PBE0-D3(BJ)": {"imaginary_wavenumber_cm⁻¹": 1012, "breaking": [{"bond": "O–H", "length_Å": 1.23, "order": 0.36}, {"bond": "B–Br", "length_Å": 2.483, "order": 0.42}], "forming": [{"bond": "Br–H", "length_Å": 1.679, "order": 0.5}, {"bond": "B–O", "length_Å": 1.469, "order": 0.81}], "moving_hydrogen's_intrinsic_charge_e": 0.31, "centre's_intrinsic_charge_e": 0.16, "atoms_Å": "B 0.000 0.000 0.000; Br 0.331 -1.823 0.455; Br -0.824 1.089 2.073; Br 1.397 1.091 -0.745; O -1.353 0.296 -0.491; H -1.598 0.769 0.618; H -1.332 1.009 -1.142"}}, "rates": {"method": "Transition-state theory for this one path, with no tunnelling or recrossing, for a free precursor molecule in 100 Pa of the co-reactant. It's capped where the step or its reverse would outrun the collisions of hard spheres 5 Å across. Where the two bind by over about 90 kJ/mol, most of the precursor can be held as their complex, and reacts more slowly than this. It's the forward rate alone, in the high-pressure limit, so a small molecule at a reactor's pressure can be far slower, and a surface far faster. The rates aren't checked against measurements, and an error of 10 kJ/mol changes one 8-fold at 300 °C. The methods share their entropies, whose error can be tenfold too, and isn't in the spread.", "200 °C": {"log10_of_the_rate_per_s": {"ωB97M-V": -0.3, "PBE0-D3(BJ)": 0.6, "r²SCAN-D4": 1.2, "ωB97M(2)": -1.0, "CCSD(T)": -1.1}, "spread_across_methods_in_powers_of_ten": 2.3, "in_ωB97M-V": {"set_by": "the saddle", "ΔH_kJ_per_mol": 27, "log10_of_the_prefactor_of_exp(−ΔH/RT)_per_s": 2.7}}, "300 °C": {"log10_of_the_rate_per_s": {"ωB97M-V": 0.2, "PBE0-D3(BJ)": 1.0, "r²SCAN-D4": 1.5, "ωB97M(2)": -0.3, "CCSD(T)": -0.4}, "spread_across_methods_in_powers_of_ten": 1.9, "in_ωB97M-V": {"set_by": "the saddle", "ΔH_kJ_per_mol": 28, "log10_of_the_prefactor_of_exp(−ΔH/RT)_per_s": 2.8}}, "400 °C": {"log10_of_the_rate_per_s": {"ωB97M-V": 0.7, "PBE0-D3(BJ)": 1.3, "r²SCAN-D4": 1.7, "ωB97M(2)": 0.2, "CCSD(T)": 0.1}, "spread_across_methods_in_powers_of_ten": 1.6, "in_ωB97M-V": {"set_by": "the saddle", "ΔH_kJ_per_mol": 28, "log10_of_the_prefactor_of_exp(−ΔH/RT)_per_s": 2.9}}}, "species": [{"species": "BBr3", "name": "boron tribromide", "formula": "BBr3", "spin": "singlet", "starts_relaxed": {"by the learned potential": 16, "by DFT, until clearly higher": 3}, "in_PBE0-D3(BJ)": {"bonds_to_the_centre": [{"ligand": "Br", "count": 3, "distances_Å": {"B–Br": 1.894}, "bond_order": 1.24, "relaxed_force_constant_N_per_m": 291, "ligand's_intrinsic_charge_e": 0.02}], "angles_degrees": {"Br–B–Br": [120]}, "centre's_charge_e": {"intrinsic": -0.05, "Bader": 1.67}, "dipole_moment_D": 0.0, "highest_filled_level_eV": -8.27, "orbital_gap_eV": 6.2, "zero_point_energy_kJ_per_mol": 15.8, "entropy_at_298_K_J_per_mol_K": 324, "strongest_harmonic_infrared_bands_[cm⁻¹,km/mol]": [[834, 570]], "atoms_Å": "B 0.000 0.000 0.000; Br 0.045 -1.893 -0.015; Br -1.156 0.911 1.192; Br 1.111 0.983 -1.178"}}, {"species": "H2O", "name": "water", "formula": "H2O", "smiles": "O", "spin": "singlet"}, {"species": "BBr2(OH)", "name": "dibromo(hydroxy)borane", "formula": "HBBr2O", "spin": "singlet", "starts_relaxed": {"by the learned potential": 24, "by DFT, until clearly higher": 3}, "in_PBE0-D3(BJ)": {"bonds_to_the_centre": [{"ligand": "Br", "count": 1, "distances_Å": {"B–Br": 1.904}, "bond_order": 1.18, "relaxed_force_constant_N_per_m": 289, "ligand's_intrinsic_charge_e": -0.03}, {"ligand": "Br", "count": 1, "distances_Å": {"B–Br": 1.922}, "bond_order": 1.15, "relaxed_force_constant_N_per_m": 265, "ligand's_intrinsic_charge_e": -0.07}, {"ligand": "OH", "count": 1, "distances_Å": {"B–O": 1.338}, "bond_order": 1.22, "relaxed_force_constant_N_per_m": 684, "ligand's_intrinsic_charge_e": -0.15}], "angles_degrees": {"Br–B–Br": [120], "Br–B–O": [119, 121]}, "centre's_charge_e": {"intrinsic": 0.26, "Bader": 1.96}, "dipole_moment_D": 1.67, "highest_filled_level_eV": -8.32, "orbital_gap_eV": 7.56, "zero_point_energy_kJ_per_mol": 54.0, "entropy_at_298_K_J_per_mol_K": 319, "strongest_harmonic_infrared_bands_[cm⁻¹,km/mol]": [[573, 102], [767, 268], [1091, 357], [1370, 263], [3872, 104]], "atoms_Å": "B 0.000 0.000 0.000; Br 0.300 0.568 -1.793; Br 0.194 1.247 1.451; O -0.345 -1.273 0.222; H -0.478 -1.480 1.150"}}, {"species": "HBr", "name": "hydrogen bromide", "formula": "HBr", "smiles": "Br", "spin": "singlet"}], "run_times": ["search over shapes, conformers and spins, with the learned potential OrbMol-v2, 4 runs (2 to 5 atoms): 10 to 24 s each on 4 vCPUs (AMD EPYC).", "PBE0-D3(BJ) relaxations and vibrations, in the DFT code, 4 runs (2 to 5 atoms): 6 to 361 s each on 4 vCPUs (AMD EPYC).", "single points in four functionals, with PBE0's charges and bond orders, in the DFT code, 5 runs (2 to 7 atoms): 10 to 116 s each on 4 vCPUs (AMD EPYC).", "CCSD(T) in a triple-zeta basis, and MP2 in a quadruple-zeta one, in the DFT code, 2 runs (4 to 5 atoms): 25 to 27 s each on 8 vCPUs (AMD EPYC).", "CCSD(T) in a triple-zeta basis, and MP2 in a quadruple-zeta one, in the DFT code, 2 runs (2 to 3 atoms): 3 s each on 4 vCPUs (AMD EPYC).", "search for the saddle point, with the learned potential OrbMol-v2 (7 atoms): 49 s on 4 vCPUs (AMD EPYC).", "PBE0-D3(BJ) saddle search and vibrations, in the DFT code (7 atoms): 632 s on 4 vCPUs (AMD EPYC).", "CCSD(T) in a triple-zeta basis, and MP2 in a quadruple-zeta one, in the DFT code (7 atoms): 56 s on 16 vCPUs (AMD EPYC)."]}